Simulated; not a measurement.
{"formula": "CeAmPo6", "space_group": "Amm2", "property": "orbital make-up of the electronic states", "method": {"name": "r²SCAN+rVV10, with Löwdin's projections of the states", "program": "our DFT code", "known_error": "In our tests on 61 crystals, our DFT code and VASP agreed within 0.05 eV on a centre and 1 point on a share nine times in ten, but another choice of orbitals often changes a share by 10 to 60% of itself, and typically moves a centre by 0.1 eV, or by 0.3 for an early metal's d and 0.7 for a metal's p."}, "notes": ["Our DFT code projects the states on free atoms' orbitals, made orthogonal by Löwdin's method, and our own script averages over energy, so counts and shares are approximate.", "A shell's centre is the mean energy of the middle 80% of its filled states, over all its element's atoms, and its marks are the means around their 10% and 90% points. Its count includes its share of the bonds, so a formally empty shell has one too.", "Energies are from the Fermi level, and states are counted down to −12 eV, or −17 for Ce 5d, Am 6d and Po 6p. A shell may have gaps between its marks, so its centre is a mean and needn't be a level. Weight in a distant band can pull a mark far out, and the centre too.", "In reality the 5f states of Am are much changed by spin–orbit coupling and by correlation, which are left out, so their figures are only a rough guide.", "Densities of states are of both spins, and are converged to about 5%, except beside narrow peaks and in dips. Those at the Fermi level are averaged over about 0.1 eV, so beside a steep edge they take in its tail.", "The rest of the states lies in shells that aren't named, such as most elements' outer s, or in no orbital, as between the atoms. Most metals' empty p shells aren't projected on, so their neighbours' counts and shares take in part of that weight.", "The d shells of Ce and Am are wide enough to take in part of the neighbours' states, so their weight in the filled states and at the Fermi level can be too high.", "These states are calculated without spin–orbit coupling, which would split Ce 4f and Po 6p.", "The remaining notes are on the crystal's structure and ground state.", "One compound that might be among its lowest competing phases, Ce₁₀Po₁₉ (structure by analogy, space group P4_2/n, with 58 atoms in its primitive cell), went uncalculated, so the energy above the hull may be too low.", "Nearly all the compounds of Am and Po from which the hull is built are copies of like elements' compounds, so a missing competing phase is likelier than usual.", "r²SCAN leaves the 4f electron of trivalent Ce at the Fermi level, which can make an insulator a metal. A partly filled 4f shell has several states in r²SCAN, and a calculation can end in one that is up to 0.1 eV per atom above the lowest.", "A partly filled 5f shell has several states in r²SCAN, and a calculation can end in one that is up to 0.1 eV per atom above the lowest, with another gap and another ranking of the magnetic orders. In our tests, r²SCAN's volumes for metals with moments on americium ran from 4 to 15% too large. In our tests against measurement, r²SCAN bound trivalent americium too weakly, by about 0.8 eV for each Am atom, and tetravalent by 0.4. So it can make americium divalent where it really isn't.", "The ground state's moments on americium are the spins alone, without the orbital moments that spin–orbit coupling brings. In trivalent americium, the usual kind, the orbital moment cancels the spin, so americium may really have no moment.", "DFT can miss strong correlation in the 5f bands of americium, so the real states at the Fermi level may be quite different.", "r²SCAN+rVV10 can give a metal moments that are too large, or that the real one lacks, and can choose the wrong order."], "caution": "The crystal's structure or ground state is in some doubt; see the notes after the results.", "structure": {"cell": {"a": 4.543, "b": 4.542, "c": 26.622}, "sites": [["Ce", "2a", 0, 0, 0], ["Am", "2b", 0.5, 0, 0.34], ["Po", "2a", 0, 0, 0.2406], ["Po", "2a", 0, 0, 0.5978], ["Po", "2a", 0, 0, 0.8736], ["Po", "2b", 0.5, 0, 0.0982], ["Po", "2b", 0.5, 0, 0.4659], ["Po", "2b", 0.5, 0, 0.7414]], "relaxed_in": "r²SCAN+rVV10", "starting_structure": "a guess, made by putting other elements into another crystal's structure, with its cell estimated from like compounds, by learned potentials and a fit to DFT's volumes"}, "values": {"filled_shells": {"Ce 5d": {"electrons_per_atom": 2.1, "centre_eV": -2.36, "lower_mark_eV": -8.9, "upper_mark_eV": -0.9}, "Ce 4f": {"electrons_per_atom": 1.2, "centre_eV": -0.37, "lower_mark_eV": -1.4, "upper_mark_eV": -0.1}, "Am 6d": {"electrons_per_atom": 2.0, "centre_eV": -3.46, "lower_mark_eV": -12.6, "upper_mark_eV": -0.7}, "Am 5f": {"electrons_per_atom": 6.7, "centre_eV": -0.54, "lower_mark_eV": -1.1, "upper_mark_eV": -0.2}, "Po 6p": {"electrons_per_atom": 4.1, "centre_eV": -2.43, "lower_mark_eV": -4.6, "upper_mark_eV": -0.7}}, "states_at_the_fermi_level_per_eV_per_atom": 0.62, "mean_states_per_eV_per_atom_in_ranges_from_the_fermi_level": {"−1.5 to 0 eV": 1.39, "−0.3 to 0 eV": 1.27, "0 to 0.3 eV": 0.51, "0 to 1.5 eV": 0.77}, "shares_at_the_fermi_level_percent": {"Po 6p": 43, "Am 5f": 25, "Ce 4f": 24, "Am 6d": 3, "Ce 5d": 2, "the rest": 3}, "states_at_the_fermi_level_per_eV_per_atom_of_its_element": {"Ce 5d": 0.1, "Ce 4f": 1.21, "Am 6d": 0.14, "Am 5f": 1.23, "Po 6p": 0.35}}, "ground_state": {"method": "r²SCAN+rVV10", "program": "our DFT code", "energy_above_hull_meV_per_atom": 13, "magnetic_order": "ferromagnetic", "kind_of_order_is_decided_in_this_method": false}, "notes_on_the_results": {"notes": ["Within 1.5 eV of the Fermi level the density of states, per eV and atom and averaged over about 0.1 eV, is highest (2.75) at the upper end of that range. Within 1.5 eV of the Fermi level it is lowest (0.31) at +0.50 eV.", "The remaining notes are on the crystal's structure and ground state.", "The magnetic order is undecided, since the lowest states are too close to rank with confidence.", "Spin–orbit coupling takes the ground state's density of states at the Fermi level from 0.62 to 0.88 per eV per atom. So large a change may come from a sharp peak, and is then unreliable."]}, "run_times": {"this_property": ["Our DFT code, r²SCAN+rVV10 single point with density of states (8 atoms, 8×8×8 k-mesh, 15×15×15 k-mesh for the density of states, spin-polarised): 9.3 min on 16 vCPUs (Intel Xeon)."]}}